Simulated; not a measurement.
{"fragment": "MoO", "formula": "MoO", "face": "hexagonal MoSi₂(10-11)", "about": "Part of a network of reactions for the thermal atomic layer deposition of MoSi2 on itself. The slab was cut from the crystal at rev-vdW-DF2's lattice (a = 4.612, c = 6.600 Å), and is 6.8 Å thick, with its lowest 45% of atoms held and Si outermost. In rev-vdW-DF2 it had the lowest surface energy, by only 0.7%, of 24 endings of 6 low-index faces that aren't polar, each in its smallest cell, at chemical potentials midway between those of the film's equilibria with its two neighbouring solids. In rev-vdW-DF2's tests of this slab with Cl, CO and an adatom, a finer k-mesh than the energies' moved an energy of adsorption by up to 0.02 eV (1.5%), a wider cell (where the site was the same) by 0.02 eV (1.3%), and more held layers by 0.03 eV (2.0%), where the percentages are of those energies' mean size. The solid MoSi2 of a cycle's reactions is the usual form, against which this one's static energy is +0.028 eV an atom in rev-vdW-DF2. The film is taken to be this form of the crystal, though it may grow in another, or be amorphous.", "method": "Plane-wave PAW DFT. rev-vdW-DF2 made the structures and vibrations, from starts that learned potentials proposed, and r²SCAN+rVV10, optB88-vdW and RPBE are single points on those structures. optB88-vdW is close kin to rev-vdW-DF2, so their agreement shows little, and RPBE has no dispersion, so it binds large fragments too weakly. A star marks what is adsorbed. Each fragment is alone in its cell on a clean face, where a film that grows is crowded and rough. Energies are electronic, with no zero-point energy unless they say so. The slab is Mo18Si42, with its lowest 27 atoms held, in a cell of 1.07 nm² by 22.5 Å, with a dipole correction. Its k-mesh is 2×2 shifted for structures and 3×3 for energies, which are extrapolated from a Gaussian smearing of 0.2 eV. Each energy had a search for lower electronic states. rev-vdW-DF2's also tested for a magnet, and the other methods have spin only where it found one. Free molecules and solids were relaxed in rev-vdW-DF2 too, in cells and meshes of their own, and each method has one cutoff for them and the slab. Atoms count as bonded within 1.22 times the sum of their covalent radii plus 0.1 Å, and hollows of different stacking aren't told apart. Wavenumbers are with the slab held still, so by the reduced mass the stretch of a bond to one of its atoms is too low, by up to about half where that atom is much the lighter.", "search": "The learned potential PET-MAD relaxed 40 starts, which were made by docking it at random sites. It then tried 16 changes to the lowest. Another learned potential relaxed 48 more starts. DFT relaxed 5 of the proposed structures.", "known_errors": ["Against 9 binding energies of H, O and small molecules on Ru, Rh and Ir, derived from measurements, the mean absolute error was 0.33 eV (29% of the mean size) in rev-vdW-DF2, 0.49 (43%) in r²SCAN+rVV10, 0.33 (29%) in optB88-vdW and 0.29 (25%) in RPBE. In rev-vdW-DF2, all of them were too strong. RPBE's error is mostly that of NH₃ and two alkanes, which it binds too weakly or not at all. In rev-vdW-DF2, 7 differences between them of over 0.2 eV (0.61 on average) were 25% off, and 100% had the right sign. So rev-vdW-DF2 missed our pass mark (0.2 eV and 25%, with differences under 50% off and 85% right in sign). Trends between faces are barely tested. No measured case had a halogen, a precursor or a large ligand, or was on Mo or a compound.", "In all 26 whole reactions that were checked against tabulated enthalpies (of metal halides, carbonyls and RuO₄), all four methods put the way from the gaseous precursor to the film too far uphill, by a mean 1.6 to 1.9 eV a molecule (47% to 57% of the mean size). Their spread doesn't show this error, and how it's shared among the steps is unknown.", "A random 75 early fragments were searched again, about three times as hard and from another seed. In rev-vdW-DF2 that found a state over 0.1 eV lower (3% of a mean formation energy) in 6 of them, by at most 0.8 eV. The larger ones among them had had about 50 to 65 starts on PET-MAD, where later ones have 112."], "first_starts_that_became_something_else_on_PET-MAD": {"Mo* + O*": 1}, "formation_energy_eV": {"reaction": "Mo(solid) + H2O(g) → MoO* + H2(g)", "rev-vdW-DF2": -0.4, "r²SCAN+rVV10": -0.37, "optB88-vdW": -0.61, "RPBE": -0.01, "range": "0.60 eV, 173% of their mean size (0.24 eV without RPBE)", "signs": "too near zero to tell"}, "in_rev-vdW-DF2": {"bonded": "Mo to 2 Mo and 3 Si; O to 1 Mo and 1 Si", "bonds_to_the_slab_Å": {"Mo1–Mo(s)": [2.36, 2.75], "Mo1–Si(s)": [2.42, 2.67, 2.87], "O2–Si(s)": [1.7], "O2–Mo(s)": [2.21]}, "own_bonds_Å": {"Mo1–O2": 2.06}, "bader_charge_e": -0.86, "bader_charges_e": {"Mo1": 0.52, "O2": -1.38}, "work_function_eV": {"clean": 5.07, "with_it": 4.74}, "d_band_centre_of_the_bonded_atoms_when_clean_eV": -0.19, "largest_move_of_a_slab_atom_Å": 0.48, "wavenumbers_cm-1": "149 160 227 322 349 611", "poses_and_their_eV_above_it_on_the_structures_mesh": [["Mo to 2 Mo and 3 Si; O to 1 Mo and 1 Si", 0.0], ["Mo to 2 Mo and 3 Si", 0.28], ["Mo to 2 Mo and 4 Si; O to 2 Si", 0.29], ["Mo to 1 Mo and 4 Si; O to 1 Si", 0.47], ["Mo to 1 Mo and 4 Si", 0.67]], "structure_Å": "Mo1 0.00 0.00 0.48; O2 -1.85 0.90 0.57; Mo(s) 0.39 -0.87 -1.68; Mo(s) -0.98 2.00 -1.13; Si(s) 1.59 1.64 -0.33; Si(s) -1.72 -2.12 -0.42; Si(s) 2.42 -1.07 0.18; Si(s) -3.43 0.48 0.10"}, "run_times": ["a search for a fragment's poses with the learned potential PET-MAD (62 atoms): 116 s on 16 vCPUs (AMD EPYC).", "relaxations with a learned potential, and not DFT (62 atoms): 7 s on one shared H100.", "rev-vdW-DF2 relaxation of a slab, 6 runs (60 to 62 atoms): 35 to 212 s each on 16 vCPUs (AMD EPYC, Intel Xeon).", "rev-vdW-DF2 single point on a slab, with a search for lower electronic states, 3 runs (60 to 62 atoms): 17 to 555 s each on 16 vCPUs (AMD EPYC, Intel Xeon).", "r²SCAN+rVV10 single point on a slab, with a search for lower electronic states, 2 runs (60 to 62 atoms): 61 to 122 s each on 16 vCPUs (AMD EPYC).", "optB88-vdW single point on a slab, with a search for lower electronic states, 2 runs (60 to 62 atoms): 19 to 101 s each on 16 vCPUs (AMD EPYC, Intel Xeon).", "RPBE single point on a slab, with a search for lower electronic states, 2 runs (60 to 62 atoms): 17 to 34 s each on 16 vCPUs (AMD EPYC, Intel Xeon).", "rev-vdW-DF2 force constants of an adsorbate by finite differences in the DFT code (62 atoms): 146 s on 16 vCPUs (AMD EPYC)."]}